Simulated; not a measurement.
{"formula": "Ca2Cu3Ga2", "space_group": "C2/m", "property": "relaxed structure and formation energy", "method": {"name": "r²SCAN", "program": "dft", "known_error": "On alloys and other crystals with few anions or none in our tests, it missed measured formation enthalpies by 0.05 eV per atom and volumes by 1.5% on average. Its competing phases and elements may have used any of our builds. Put on one zero, their energies agreed within 0.13 meV per atom in nine of ten, but about one magnetic run in fifty ended in another state."}, "notes": ["A learned potential took the relaxation's first steps, and DFT finished it. No distortion of lower symmetry was looked for, except any that an order of spins or orbitals brings, so the crystal may be unstable against one.", "The hull is built from a list of measured and predicted phases of these elements, in the same method. Most of those were relaxed by a learned potential and then loosely by DFT, which in a few left the potential's cell as it was.", "In our tests the cohesive energies of 22 transition metals missed by 0.4 eV per atom on average, and a compound carries its elements' errors in proportion.", "The states at the Fermi level are averaged over about 0.1 eV.", "A label such as Cu1 counts that element's sites, in the structure's order.", "The formation energy is relative to fcc Ca, fcc Cu and α-Ga.", "Our list of phases has no other structure of this formula, so none was compared."], "values": {"formation_energy_eV_per_atom": -0.28, "energy_above_hull_meV_per_atom": 61, "cohesive_energy_eV_per_atom": 3.36, "band_gap_eV": 0.0, "states_at_fermi_level_per_eV_per_atom": 0.39, "unenhanced_sommerfeld_coefficient_mJ_per_K2_per_mol_of_atoms": 0.91, "density_g_per_cm3": 5.14, "volume_Å3_per_atom": 18.93, "magnetic_order": "none", "dimensions_of_bonding": 3, "is_polar": false, "nearest_neighbours_Å": {"Cu–Ga": 2.44, "Ca–Ga": 3.05}, "neighbours": {"Ca": "4 Ga (1 at 3.05, 2 at 3.09 and 1 at 3.11 Å), 8 Cu at 3.05 to 3.49 Å and 3 Ca (1 at 3.37 and 2 at 3.71 Å)", "Cu1": "4 Ga at 2.53 Å, 2 Cu at 2.58 Å and 6 Ca (4 at 3.35 and 2 at 3.49 Å) [icosahedron]", "Cu2": "3 Ga (2 at 2.44 and 1 at 2.49 Å), 3 Cu (1 at 2.58 and 2 at 2.73 Å) and 5 Ca (1 at 3.05, 2 at 3.16 and 2 at 3.40 Å)", "Ga": "5 Cu (2 at 2.44, 1 at 2.49 and 2 at 2.53 Å), 4 Ca (1 at 3.05, 2 at 3.09 and 1 at 3.11 Å) and 1 Ga at 3.05 Å"}, "lowest_mixture_of_other_formulas": [{"formula": "CaCuGa", "space_group": "Imm2", "share_of_atoms": 0.429, "formation_energy_eV_per_atom": -0.389, "structure_is_by_analogy": true}, {"formula": "CaCu5", "space_group": "P6/mmm", "share_of_atoms": 0.286, "formation_energy_eV_per_atom": -0.115, "structure_is_from": "the Materials Project"}, {"formula": "Ca2CuGa3", "space_group": "Cm", "share_of_atoms": 0.286, "formation_energy_eV_per_atom": -0.496, "structure_is_from": "Alexandria"}], "energy_above_that_mixture_meV_per_atom": 61}, "structure": {"cell": {"a": 10.761, "b": 4.028, "c": 6.909, "beta": 117.77}, "sites": [["Ca", "4i", 0.3662, 0, 0.2432], ["Cu", "2a", 0, 0, 0], ["Cu", "4i", 0.1535, 0, 0.4194], ["Ga", "4i", 0.361, 0, 0.7894]], "relaxed_in": "r²SCAN", "before_relaxation": {"source": "a calculated one from the Alexandria database", "space_group": "C2/m", "cell": {"a": 10.816, "b": 4.031, "c": 7.014, "beta": 117.37}, "sites": [["Ca", "4i", 0.3677, 0, 0.2424], ["Cu", "2a", 0, 0, 0], ["Cu", "4i", 0.1487, 0, 0.4217], ["Ga", "4i", 0.3586, 0, 0.7899]]}}, "notes_on_the_results": {"notes": ["No lower state came from starting with parallel or opposed spins."]}, "run_times": {"relaxation_and_ground_state": ["The learned potential PET-MAD, first guess at the structure, which DFT may not use (7 atoms): 13 s on 4 vCPUs (AMD EPYC).", "r²SCAN single point, 7 runs (7 atoms): from 11 s (240 k-points, light settings) to 28 s (240 k-points, spin-polarised, light settings) on 4 vCPUs (AMD EPYC), summing to 2.0 min.", "r²SCAN single point, 5 runs: from 8 s (7 atoms, 672 k-points) to 19 s (14 atoms, 120 k-points, spin-polarised, light settings) on 16 vCPUs (AMD EPYC), summing to 71 s.", "r²SCAN relaxation, 2 runs (7 atoms): 13 s (672 k-points, 4 steps) and 14 s (288 k-points, 6 steps) on 16 vCPUs (AMD EPYC).", "r²SCAN single point with band energies (7 atoms, 360 k-points, bands at 432 k-points): 13 s on 16 vCPUs (AMD EPYC).", "Together these used 39 vCPU-minutes."]}}